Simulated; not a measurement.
{"molecule": "RhH2F", "what": "The cross section and rate for the ionisation of fluorodihydridorhodium by electrons, with its polarisability, in the gas", "formula": "H2FRh", "about": "Each species is calculated as one molecule in vacuum, in its lowest form found. Molecules are chosen to fill series, and some have never been made.", "series": ["The ions of MH2F, in the gas", "The ions of RhH2X, in the gas", "The ions of RhHₙF, in the gas", "The ions of RhH₃₋ₙFₙ, in the gas"], "method": {"structure": "The lowest form found of the neutral, a singlet, from starts that the learned potential OrbMol-v2 proposed. It was relaxed in ωB97X-D3(BJ), in PySCF.", "cross_section": "The binary-encounter-Bethe (BEB) model of Kim and Rudd (Phys. Rev. A 50, 3954), a formula with no fitted constant, on the binding and kinetic energies of Hartree–Fock orbitals from PySCF 2.15.1. Those are in def2-TZVP. The level with the largest share (98%) of the orbital that ωB97X-D3(BJ)'s ion lacks is moved to ωB97M-V's vertical ionisation energy, as is any that lies above that, and the others keep Hartree–Fock's energies, which are often too deep. The rates depend strongly on those levels, so they're rougher than the peak. It's the total over all the ions that a collision gives, but leaves out excitation followed by autoionisation. Orbitals of like energies are listed together. Atoms beyond Ne have that basis uncontracted, and SBKJC core potentials, after Huo and Kim (Chem. Phys. Lett. 319, 576). Ionisation from those cores is left out.", "on_G₀W₀'s_levels": "The same sum, on ωB97X-D3(BJ)'s orbitals in that basis, with their binding energies from PySCF's G₀W₀ (density-fitted, by analytic continuation), and with no level moved. Each estimates a band of the photoelectron spectrum, without spin–orbit coupling, though beyond about 20 eV a real band often breaks up into satellites. Levels that DFT puts deeper than 40 eV only keep DFT's energies, and are marked so. A level's make-up is Löwdin's, in the free atoms' orbitals.", "dipole_and_polarisability": "ωB97M-V without its VV10 term, in PySCF, with all electrons in x2c-TZVPPall and diffuse functions. The polarisability is the electronic part alone, from the dipole in small static fields."}, "checks_against_measurements": ["On 1 measured peak cross section of a transition metal's compound, BEB on Hartree–Fock's levels is off by 0.30 Å² (2.0%), but that is too few to judge. BEB on G₀W₀'s levels is off by 9.7%.", "The rates, and the cross sections away from the peak, aren't checked.", "On 23 measured first photoelectron bands of transition metals' compounds (mostly closed shells), G₀W₀ is off by a mean of 0.25 eV (2.6%) and at most 0.7 eV, which passes the limit of 5% that was set beforehand. Their deeper levels aren't checked.", "On 16 measured polarisabilities (of hydrides, halides, three metallocenes and OsO4), ωB97M-V is off by a mean of 0.31 Å³ (3.6%), which passes the limit of 6% that was set beforehand, as do its trends. It had no case like this one, so this counts as unchecked."], "doubts": ["Some of these results are doubtful; see the notes after them."], "vertical_ionisation_energy_eV": {"ωB97M-V": 10.07, "PBE0-D3(BJ)": 9.95, "r²SCAN-D4": 9.82, "B2GP-PLYP-D3(BJ)": 10.05, "CCSD(T)": 10.03}, "Hartree–Fock_orbitals_[binding_eV,kinetic_eV,electrons]": [[12.3, 70.7, 2], [12.5, 84.5, 2, "moved to the ionisation energy"], [13.0, 66.3, 2], [13.7, 47.8, 2], [14.1, 46.9, 2], [15.6, 78.2, 2], [16.1, 76.6, 4], [39.7, 106.1, 2], [65.8, 65.0, 6], [103.3, 43.3, 2], [712.8, 1013.4, 2]], "BEB_cross_section_Å²": {"12 eV": 0.13, "15 eV": 0.658, "20 eV": 2.15, "30 eV": 4.34, "50 eV": 6.26, "70 eV": 6.87, "100 eV": 7.01, "200 eV": 6.05, "500 eV": 3.83, "1000 eV": 2.39}, "its_peak": {"eV": 92, "Å²": 7.02}, "BEB_rate_coefficient_for_Maxwellian_electrons_m³_per_s": {"kT = 2 eV": {"value": 1e-16, "with_the_methods'_highest_and_lowest_ionisation_energies": [1e-16, 1.1e-16]}, "kT = 3 eV": {"value": 9.9e-16, "with_the_methods'_highest_and_lowest_ionisation_energies": [9.9e-16, 1e-15]}, "kT = 5 eV": {"value": 7.4e-15, "with_the_methods'_highest_and_lowest_ionisation_energies": [7.4e-15, 7.6e-15]}, "kT = 10 eV": {"value": 4.3e-14, "with_the_methods'_highest_and_lowest_ionisation_energies": [4.3e-14, 4.3e-14]}}, "on_G₀W₀'s_levels": {"G₀W₀_levels_[binding_eV,kinetic_eV,electrons,make-up]": [[10.1, 82.0, 4, "73% Rh 4d, 24% F 2p"], [10.6, 71.9, 2, "97% Rh 4d"], [13.0, 32.7, 2, "57% H 1s"], [13.4, 49.9, 2, "60% Rh 4d, 35% H 1s"], [13.8, 75.4, 4, "70% F 2p, 29% Rh 4d"], [14.5, 79.6, 2, "71% F 2p, 24% Rh 4d"], [34.1, 107.6, 2, "94% F 2s"], [57.4, 65.2, 6, "99% Rh 4p", "DFT's"], [90.8, 43.8, 2, "98% Rh 4s", "DFT's"], [672.0, 1012.9, 2, "100% F 1s", "DFT's"]], "BEB_cross_section_Å²": {"12 eV": 0.351, "15 eV": 1.27, "20 eV": 3.17, "30 eV": 5.61, "50 eV": 7.65, "70 eV": 8.26, "100 eV": 8.31, "200 eV": 7.04, "500 eV": 4.4, "1000 eV": 2.73}, "its_peak": {"eV": 86, "Å²": 8.36}, "BEB_rate_coefficient_for_Maxwellian_electrons_m³_per_s": {"kT = 2 eV": 2e-16, "kT = 3 eV": 1.7e-15, "kT = 5 eV": 1.1e-14, "kT = 10 eV": 5.7e-14}, "agreement": "Its first level, at 10.07 eV, is within 1% of ωB97M-V's vertical ionisation energy without its spin–orbit shift. Its peak is 19% above that on Hartree–Fock's levels, and its rate at kT = 3 eV is 71% above theirs."}, "in_ωB97M-V": {"dipole_moment_D": 3.84, "mean_polarisability_Å³": 5.26}, "atoms_in_ωB97X-D3(BJ)_Å": "Rh 0.000 0.000 0.000; H -0.246 1.307 -0.697; H -0.605 0.749 1.153; F 1.788 0.267 0.426", "notes_on_the_results": {"doubts": ["One start of RhH2F rearranged or fell apart, and ended 0.2 eV lower in the search's def2-SVP. The values are for the intact form."]}, "run_times": ["ωB97X-D3(BJ) relaxations of a neutral species, with its vibrations, and its single points in four functionals and with spin–orbit coupling, and its ions at that structure, its Hartree–Fock orbitals and its dipole in small fields, in PySCF (4 atoms): 233 s on 4 vCPUs (AMD EPYC).", "ωB97X-D3(BJ) single points of a neutral and its cation, with the neutral's Hartree–Fock orbitals and G0W0 levels, in PySCF (4 atoms): 8 s on 4 vCPUs (AMD EPYC)."]}